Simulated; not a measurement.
{"formula": "Y3ZnIn3Ge2", "space_group": "P-62m", "property": "electric field gradients and quadrupole couplings", "method": {"name": "r²SCAN", "program": "dft", "known_error": "In our tests on 74 crystals, 83 quadrupole couplings of various elements lay typically 10% from the measured ones, and within 25% four times in five, though small ones can be far off."}, "notes": ["The gradients are for atoms at rest. Vzz is the tensor's principal value of largest size. A coupling is the size of eQVzz/h, for the isotope's tabulated quadrupole moment Q (Stone, IAEA, INDC(NDS)-0833, 2021).", "Spin–orbit coupling is left out, which can move the gradients at and beside In. In our tests it moved some heavy elements' by next to nothing, and Bi's in Bi₂Se₃ by over half."], "caution": "Some of these results are doubtful; see the notes after them.", "structure": {"cell": {"a": 7.448, "c": 4.205}, "sites": [["Y", "3f", 0.3996, 0, 0], ["Zn", "1a", 0, 0, 0], ["In", "3g", 0.7509, 0, 0.5], ["Ge", "2d", "1/3", "2/3", 0.5]], "relaxed_in": "r²SCAN", "starting_structure": "a calculated one from the Alexandria database"}, "values": {"sites": {"Y": {"Vzz_1e21_V_per_m2": 2.69, "asymmetry": 0.03}, "Zn": {"Vzz_1e21_V_per_m2": -1.43, "asymmetry": 0.0, "isotope": "67Zn", "quadrupole_coupling_size_MHz": 4.23, "highest_NQR_line_MHz": 1.27}, "In": {"Vzz_1e21_V_per_m2": -5.07, "asymmetry": 0.5, "Vzz_axis": "along c", "isotope": "115In", "quadrupole_coupling_size_MHz": 94.7, "highest_NQR_line_MHz": 15.5}, "Ge": {"Vzz_1e21_V_per_m2": -9.97, "asymmetry": 0.0, "isotope": "73Ge", "quadrupole_coupling_size_MHz": 47.2, "highest_NQR_line_MHz": 7.87}}}, "ground_state": {"method": "r²SCAN", "program": "dft", "energy_above_hull_meV_per_atom": 79, "magnetic_order": "none"}, "notes_on_the_results": {"notes": ["By Löwdin's projections, In's p orbital along the axis of Vzz holds 0.92 electrons, and the two across it 0.72 each on average. These counts move charge from anions to cations, so they compare only between sites with like neighbours, and to about 0.03 electron. In our tests an imbalance of under 0.2 electron followed the gradient poorly.", "At Y, Zn and Ge, a coarser mesh of k-points may change the gradient by up to a quarter, or by 0.04 × 10²¹ V/m² where it is small."]}, "run_times": {"this_property": ["r²SCAN single point with electric field gradients (9 atoms, 2,420 k-points): 20 s on 16 vCPUs (AMD EPYC).", "r²SCAN single point with electric field gradients (9 atoms, 1,215 k-points): 42 s on 4 vCPUs (Intel Xeon).", "r²SCAN single point (9 atoms, 588 k-points): 28 s on 4 vCPUs (AMD EPYC).", "Together these used 10 vCPU-minutes."]}}